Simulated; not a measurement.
{"formula": "NaMgAs", "space_group": "P4/nmm", "property": "Bader charges", "method": {"name": "r²SCAN, with Bader's analysis of the density", "program": "our DFT code", "known_error": "In our tests on over 100 crystals, our DFT code's and VASP's mean charges of an element differed by 0.01 e in the median, and by about 0.3 e at most, in perchlorates, where our DFT code's match a calculation with all the electrons."}, "notes": ["A Bader charge is not an oxidation state: in a salt it's usually smaller, and in an alloy it also counts how the atoms share the space.", "Our own script averages the atoms' charges, and gives any maximum of the density on a bond between two like atoms of a non-metal or metalloid to those atoms.", "The remaining notes are on the crystal's structure and ground state.", "The gap in r²SCAN is typically 20 to 30% too narrow, by our tests."], "structure": {"origin_choice": 2, "cell": {"a": 4.393, "c": 7.111}, "sites": [["Na", "2c", 0.25, 0.25, 0.3674], ["Mg", "2a", 0.75, 0.25, 0], ["As", "2c", 0.25, 0.25, 0.7843]], "relaxed_in": "r²SCAN", "starting_structure": "a measured one from the Crystallography Open Database"}, "values": {"mean_charges_e": {"Na": 0.83, "Mg": 1.58, "As": -2.41}, "mean_basin_volumes_Å3": {"Na": 10.9, "Mg": 6.7, "As": 51.1}}, "ground_state": {"method": "r²SCAN", "program": "our DFT code", "energy_above_hull_meV_per_atom": 0, "magnetic_order": "none"}, "run_times": {"this_property": ["Our DFT code, r²SCAN single point with Bader charges (6 atoms, 294 k-points): 4 s on 4 vCPUs (AMD EPYC)."]}}